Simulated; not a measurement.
{"formula": "CuAmOTe", "space_group": "P4/nmm", "property": "plasma frequency and Fermi velocity", "method": {"name": "r²SCAN", "program": "The DFT code and BoltzTraP2 26.3.1", "known_error": "In our tests on 28 metals, its plasma frequencies missed the measured ones by 13% in the median and were mostly too high, most of all in the magnets Fe and FeSn, at 1.7 and 2.6 times the measured."}, "notes": ["BoltzTraP2 interpolated the bands from 324 irreducible k-points. The sums over the Fermi surface are at 300 K, without spin–orbit coupling. The plasma frequency is Drude's, unscreened. All electrons are taken to have one mean free path λ, which isn't calculated. Correlations that make electrons heavier are left out.", "In reality an actinide's 5f bands are much changed by spin–orbit coupling and by correlation, which are left out, so these figures are only a rough guide wherever those bands reach the Fermi level.", "These are the figures of the magnetic order that is given, and can change much with that order.", "The remaining notes are on the crystal's structure and ground state.", "Nearly all the compounds of Am from which the hull is built are copies of like elements' compounds, so a missing competing phase is likelier than usual.", "A partly filled 5f shell has several states in r²SCAN, and a calculation can end in one that is up to 0.1 eV per atom above the lowest, with another gap and another ranking of the magnetic orders. In our tests, r²SCAN's volumes for metals with moments on americium ran from 4 to 15% too large. In our tests against measurement, r²SCAN bound trivalent americium too weakly, by about 0.8 eV for each Am atom, and tetravalent by 0.4. So it can make americium divalent where it really isn't.", "The ground state's moments on americium are the spins alone, without the orbital moments that spin–orbit coupling brings. In trivalent americium, the usual kind, the orbital moment cancels the spin, so americium may really have no moment.", "DFT can miss strong correlation in the 5f bands of americium, so the real states at the Fermi level may be quite different.", "r²SCAN can give a metal moments that are too large, or that the real one lacks, and can choose the wrong order."], "caution": "The crystal's structure or ground state is in some doubt; see the notes after the results.", "values": {"plasma_frequency_eV": 1.5, "rms_fermi_velocity_1e5_m_per_s": 1.82, "resistivity_times_mean_free_path_1e-16_ohm_m2": 47.5, "lowest_plasma_frequency_eV": 0.58, "highest_plasma_frequency_eV": 1.79, "resistivity_times_mean_free_path_along_best_axis_1e-16_ohm_m2": 34.9, "resistivity_times_mean_free_path_along_worst_axis_1e-16_ohm_m2": 171, "spin_polarisation_of_current_percent": 31}, "structure": {"origin_choice": 2, "cell": {"a": 4.049, "c": 9.613}, "sites": [["Cu", "2a", 0.75, 0.25, 0], ["Am", "2c", 0.25, 0.25, 0.3786], ["O", "2b", 0.75, 0.25, 0.5], ["Te", "2c", 0.25, 0.25, 0.825]], "relaxed_in": "r²SCAN", "starting_structure": "a guess, made by putting other elements into another crystal's structure, with its cell estimated from like compounds, by learned potentials and a fit to DFT's volumes"}, "ground_state": {"method": "r²SCAN", "program": "dft", "energy_above_hull_meV_per_atom": 10, "magnetic_order": "ferromagnetic"}, "notes_on_the_results": {"notes": ["The plasma frequency is 1.79 eV in the ab plane and 0.58 along c, with a root mean square of 1.50.", "The resistivity times λ is 34.9 × 10⁻¹⁶ Ω m² in the ab plane and 171 along c, with a harmonic mean of 47.5.", "The mean plasma frequency is 1.21 eV for the majority spin and 0.88 eV for the minority spin, which add in squares. In these sums the two spins have 0.42 and 0.09 states per eV and atom, with root-mean-square velocities of 1.62 and 2.59 × 10⁵ m/s. With one relaxation time, the current's spin polarisation is 31%, in favour of the majority spin.", "The remaining notes are on the crystal's structure and ground state.", "Spin–orbit coupling takes the ground state's density of states at the Fermi level from 0.53 to 0.72 per eV per atom. So large a change may come from a sharp peak, and is then unreliable."]}, "run_times": {"this_property": ["r²SCAN single point with band energies, 5 runs (8 atoms, 576 k-points, spin-polarised): from 39 s (bands at 60 k-points) to 70 s (bands at 320 k-points) on 16 vCPUs (Intel Xeon), summing to 4.1 min.", "BoltzTraP2, band interpolation and Boltzmann transport, 3 runs (8 atoms, 9 bands): from 4 s (60 irreducible k-points) to 5 s (135 irreducible k-points) on 4 vCPUs (Intel Xeon), summing to 13 s.", "Together these used 67 vCPU-minutes."]}}